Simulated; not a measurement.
{"subject": "Diffusion of one Ir adatom on Rh(111) under 3% of biaxial tension", "series": ["Adatoms on Rh(111) under 3% of biaxial tension, in which the adatom changes", "Ir adatoms on Rh(111), under strain, in which the biaxial strain changes"], "substrate": "The cell has Rh₆₄ and one adatom, in 11.01 × 11.01 Å at 60°, and is 22.1 Å high. It was cut from the fcc crystal (a = 3.780 Å in PBEsol), with close-packed rows along x, and its lowest 32 atoms are held. The clean slab was relaxed in each semilocal method, also from one random shake, which found nothing lower by over 0.02 eV. No other reconstruction was tried, whatever the real face does.", "method": {"PBEsol": "Plane-wave PAW in the DFT code, with a cutoff of 420 eV (the middle of a smooth one), 3 × 3 k-points centred on Γ, Gaussian smearing of 0.15 eV extrapolated to zero, and a dipole correction. Spin is collinear, with a free moment. Each site and saddle is converged to 0.03 eV/Å on DFT's own forces, and each saddle's DFT curvature along its path is negative or nearly zero, unless a doubt says otherwise. Forces had an SCF tolerance of 1e-6 eV an atom, which is looser than the default. Each energy had the default, and the program's search for lower electronic states. In a magnetic slab that search keeps the order of the slab's moments.", "r²SCAN+rVV10": "Converged in the same way at its own lattice constant (+0.2%), with a cutoff of 570 eV. Its points began at PBEsol's, and it had no search of its own for other sites or paths.", "RPBE": "Converged in the same way at its own lattice constant (+1.9%), with a cutoff of 420 eV. Its points began at PBEsol's, and it had no search of its own for other sites or paths.", "search": "The learned potential PET-MAD-S v1.6.0, corrected to this case's 13 PBEsol points, proposed the structures. From 6 unlike places it found 2 sites and traced 2 paths between sites, and 4 exchanges with one surface atom, of which DFT followed the lowest if it came within about 0.6 eV of the hops. Every energy here is DFT's, but which sites a saddle joins, and the stability of each point in other directions, rest on that corrected potential. An exchange that DFT didn't follow can still end far below the adatom's lowest site.", "left_out": "The energies have no zero-point or thermal part, and no spin–orbit coupling. The cell is neutral, and the surface has no defects but those named."}, "known_errors": ["No measurement on a strained, capped, alloyed or partly covered metal was compared. Against 87 measured barriers on flat faces, mostly of metals, r²SCAN+rVV10's median error is 26% (0.08 eV), more often too high than too low, which misses our mark of 20%. Between cases that share an adatom or a substrate and differ by over 0.1 eV, it has the right order in 169 of 186 pairs, with a mean error of 47% of the mean difference. The measurements have errors too, and those of different laboratories sometimes differ severalfold. On the 67 that all three have, the median errors are 25% in r²SCAN+rVV10, 26% in PBEsol and 19% in RPBE.", "Against 26 measured adsorption energies of metal atoms, nearly all on metals, r²SCAN+rVV10's median error is 26% (0.53 eV; always guessing the measured median gives 15%), and it binds too strongly in 21. That misses our mark of 10%.", "A harder search from other starts, begun on another potential, was made for 24 random cases of this sort. It changed none of 31 barriers by over 0.03 eV, and 2 more had a value in only one of the searches. Rearranged structures are only met by chance, and it met one over 0.1 eV below the usual search's lowest in 1 of those cases. In one its lowest site was 1.6 eV (20%) higher.", "In 15 random cases on flat metals, two more layers with a finer k-mesh and more vacuum changed barriers by a mean of 0.01 eV (2% of their mean size) and at most 0.03 eV, and adsorption energies by a mean of 0.04 eV (1% or less of their mean size) and at most 0.14 eV. In 1 case the larger cell gave no barrier. In one more the two cells' lowest sites were unlike structures, 2.8 eV apart.", "In 11 random cases on flat metals, a wider cell changed barriers by a mean of 0.01 eV (3% of their mean size) and at most 0.07 eV, and adsorption energies by a mean of 0.04 eV (1% of their mean size) and at most 0.11 eV. In one more the two cells' lowest sites were unlike structures, 1.1 eV apart."], "meanings": "An adsorption energy is from the clean slab and the free atom, and is negative where the atom binds. A barrier for hopping is the highest saddle on the lowest route that was found from the adatom's lowest site to a copy of it, less that site's energy. A structure counts as rearranged, and not as a site, if an atom of the slab has left its place, or if the adatom lies over 2 Å below where it would touch the slab from above (by covalent radii).", "doubts": ["Some of these results are doubtful; see the notes after them."], "energies_eV": {"barrier for hopping, in the easiest direction": {"PBEsol": 0.494, "r²SCAN+rVV10": 0.255, "RPBE": 0.403}, "adsorption energy": {"PBEsol": -6.314, "r²SCAN+rVV10": -5.402, "RPBE": -4.795}}, "agreement_between_methods": ["The barrier for hopping spans 0.239 eV among these 3 methods, or 62% of their mean size.", "The adsorption energy spans 1.519 eV among these 3 methods, or 28% of their mean size.", "They agree on the sign of each energy that more than one of them gives."], "rates_per_second": {"about": "At 25, 100, 250 and 400 °C, for crossing one copy of that saddle from the site that its barrier counts from, by transition-state theory with no tunnelling or recrossing. Every method takes PBEsol's prefactors, which treat the adatom alone, on a held slab, as a quantum harmonic oscillator. The prefactors haven't been checked against measurements, and an error of 0.1 eV in a barrier changes a rate 49-fold at 25 °C and 5.6-fold at 400 °C.", "hopping, in the easiest direction": {"prefactor": "3.2e12, 3.2e12, 3.2e12, 3.2e12 (from vibrations of 3.5, 3.5 and 4.2 THz at the site, and 3.5 and 4.4 THz across the saddle)", "PBEsol": "1.4e4, 6.9e5, 5.6e7, 6.4e8", "r²SCAN+rVV10": "1.6e8, 1.2e9, 1.1e10, 4.0e10", "RPBE": "5.0e5, 1.2e7, 4.2e8, 3.1e9", "fastest_over_slowest": "1.1e4, 1.7e3, 2.0e2, 62"}}, "routes_in_PBEsol": {"barrier for hopping, in the easiest direction": "Routes of this height span the whole plane. On the corrected potential one of them has 2 moves, of 1.6 and 1.6 Å, and advances by (-2.8, 0.0) Å."}, "sites_and_saddles_in_PBEsol": {"lowest site": {"place": "an hcp hollow (above an atom of the second layer)", "nearest_neighbours_A": "3 Rh at 2.36", "height_over_the_clean_slab's_outermost_atom_A": 1.47, "most_displaced_atom_of_the_slab": "Rh, by 0.30 Å", "adatom's_Bader_charge_e": -0.11, "adatom's_Hirshfeld_moment_muB": 0.0, "change_in_the_work_function_eV": -0.14, "atoms_around_the_adatom_A": "Ir 0.00 0.00 0.00; Rh 0.00 -1.88 -1.42; Rh -1.63 0.94 -1.42; Rh 1.63 0.94 -1.42; Rh -2.75 -1.59 -1.46; Rh 2.75 -1.59 -1.46; Rh 0.00 3.18 -1.46; Rh 0.00 0.00 -3.50"}, "saddle of the hop": {"energy_over_the_lowest_site_eV": 0.494, "place": "a bridge", "nearest_neighbours_A": "2 Rh at 2.35, 1 Rh at 2.70", "height_over_the_clean_slab's_outermost_atom_A": 1.72, "most_displaced_atom_of_the_slab": "Rh, by 0.25 Å", "adatom's_Bader_charge_e": -0.14, "adatom's_Hirshfeld_moment_muB": 0.53, "cell's_moment_muB": 0.94, "change_in_the_work_function_eV": -0.23, "adatom's_rough_share_of_the_motion_along_the_path": 0.84, "atoms_around_the_adatom_A": "Ir 0.00 0.00 0.00; Rh 0.92 -1.34 -1.70; Rh -0.70 1.47 -1.70; Rh -1.87 -1.08 -1.63; Rh 2.14 1.24 -1.65; Rh 0.81 0.47 -3.79; Rh -0.56 -3.55 -1.71; Rh -3.36 1.30 -1.71; Rh 3.61 -1.13 -1.72; Rh 0.83 3.69 -1.72"}, "other site 1": {"energy_over_the_lowest_site_eV": 0.208, "place": "an fcc hollow (above no atom of the second layer)", "nearest_neighbours_A": "3 Rh at 2.35", "height_over_the_clean_slab's_outermost_atom_A": 1.52, "most_displaced_atom_of_the_slab": "Rh, by 0.29 Å", "adatom's_Bader_charge_e": -0.11, "adatom's_Hirshfeld_moment_muB": 0.0, "change_in_the_work_function_eV": -0.14, "atoms_around_the_adatom_A": "Ir 0.00 0.00 0.00; Rh 1.61 -0.93 -1.43; Rh -1.61 -0.93 -1.43; Rh 0.00 1.86 -1.43; Rh 0.00 -3.21 -1.49; Rh 2.78 1.61 -1.49; Rh -2.78 1.61 -1.49; Rh 0.00 -1.57 -3.56; Rh 1.36 0.78 -3.56; Rh -1.36 0.78 -3.56"}}, "clean_surface": {"work_function_eV": {"PBEsol": 5.21, "r²SCAN+rVV10": 5.06, "RPBE": 4.87}, "top_layer's_d_band_centre_from_the_Fermi_level_eV": {"PBEsol": {"Rh": -1.69}}, "largest_Hirshfeld_moment_of_an_atom_muB": {"PBEsol": 0.0, "r²SCAN+rVV10": 0.75, "RPBE": 0.0}}, "free_atom": {"moment_muB": {"PBEsol": 3.0, "r²SCAN+rVV10": 3.0, "RPBE": 3.0}}, "notes_on_the_results": {"doubts": ["The methods give the adatom unlike spins at its lowest site, with 0.0 μB in PBEsol, 1.1 μB in r²SCAN+rVV10 and 0.0 μB in RPBE.", "The clean slab is magnetic in r²SCAN+rVV10 (up to 0.75 μB on an atom), but not in PBEsol and RPBE. That magnetism may be an error of the functional, which its values then carry."]}, "run_times": ["r²SCAN+rVV10 relaxation of a bulk metal in the DFT code (1 atoms): 9 s on 8 vCPUs (AMD EPYC).", "r²SCAN+rVV10 relaxation of a clean slab (64 atoms): 1,009 s on 16 vCPUs (AMD EPYC).", "PBEsol relaxation of a bulk metal in the DFT code (1 atoms): 8 s on 8 vCPUs (AMD EPYC).", "PBEsol relaxation of a clean slab, 2 runs (64 atoms): 43 to 320 s each on 16 vCPUs (AMD EPYC).", "search for sites and paths on the learned potential PET-MAD-S v1.6.0 (65 atoms): 97 s on 8 vCPUs (Intel Xeon).", "PBEsol single points that steer the search in the DFT code, 3 runs (65 atoms): 197 to 312 s each on 16 vCPUs (AMD EPYC, Intel Xeon, Intel Xeon Platinum 8375C).", "search for sites and paths on the learned potential PET-MAD-S v1.6.0, corrected to the DFT points so far, 3 runs (65 atoms): 109 to 371 s each on 8 vCPUs (AMD EPYC).", "PBEsol points that settle a minimum, and its search for lower states, in the DFT code, 2 runs (65 atoms): 420 to 565 s each on 16 vCPUs (AMD EPYC, Intel Xeon).", "PBEsol points that settle a saddle, and its search for lower states, in the DFT code (65 atoms): 347 s on 16 vCPUs (AMD EPYC).", "PBEsol single point of a clean slab, with the search for lower states, in the DFT code (64 atoms): 459 s on 16 vCPUs (Intel Xeon).", "PBEsol states of a free atom in the DFT code (1 atoms): 30 s on 8 vCPUs (AMD EPYC).", "PBEsol single points for the adatom's vibrations in the DFT code, 2 runs (65 atoms): 259 to 942 s each on 16 vCPUs (Intel Xeon, Intel Xeon 6975P-C).", "r²SCAN+rVV10 single point of a clean slab, with the search for lower states, in the DFT code (64 atoms): 1,164 s on 16 vCPUs (AMD EPYC 9755).", "r²SCAN+rVV10 states of a free atom in the DFT code (1 atoms): 242 s on 8 vCPUs (AMD EPYC).", "r²SCAN+rVV10 points that settle a minimum, and its search for lower states, in the DFT code, 2 runs (65 atoms): 766 to 1,382 s each on 16 vCPUs (AMD EPYC, Intel Xeon 6975P-C).", "r²SCAN+rVV10 points that settle a saddle, and its search for lower states, in the DFT code (65 atoms): 905 s on 16 vCPUs (AMD EPYC).", "RPBE relaxation of a bulk metal in the DFT code (1 atoms): 8 s on 8 vCPUs (AMD EPYC).", "RPBE relaxation of a clean slab, 2 runs (64 atoms): 197 to 664 s each on 16 vCPUs (AMD EPYC, Intel Xeon).", "RPBE single point of a clean slab, with the search for lower states, in the DFT code (64 atoms): 1,403 s on 16 vCPUs (Intel Xeon).", "RPBE states of a free atom in the DFT code (1 atoms): 49 s on 8 vCPUs (AMD EPYC).", "RPBE points that settle a minimum, and its search for lower states, in the DFT code, 2 runs (65 atoms): 378 to 1,278 s each on 16 vCPUs (AMD EPYC, Intel Xeon).", "RPBE points that settle a saddle, and its search for lower states, in the DFT code (65 atoms): 563 s on 16 vCPUs (AMD EPYC)."]}